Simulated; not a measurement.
{"formula": "CuAs2F8", "space_group": "C2/m", "property": "band gap", "method": {"name": "HSE06, without phonons or spin–orbit coupling", "program": "dft", "known_error": "In our tests on 44 magnetic insulators of 3d metals, HSE06 missed the measured gap, mostly an edge of absorption, by 0.7 eV on average, and was usually too wide."}, "notes": ["Whether the gap is direct is judged in the zone of the magnetic cell, which is twice as large as the crystal's primitive cell and folds its bands.", "Excitations within a partly filled d shell can absorb light far below this gap.", "The remaining notes are on the crystal's structure and ground state.", "r²SCAN+rVV10 can choose the wrong magnetic order, or give one to a crystal that really has none."], "structure": {"cell": {"a": 9.407, "b": 7.562, "c": 4.753, "beta": 101.52}, "sites": [["Cu", "2a", 0, 0, 0], ["As", "4i", 0.2858, 0, 0.4839], ["F", "4i", 0.1149, 0, 0.7393], ["F", "4i", 0.393, 0, 0.218], ["F", "8j", 0.1668, 0.1618, 0.2824]], "relaxed_in": "r²SCAN+rVV10", "starting_structure": "a calculated one from the Alexandria database"}, "values": {"band_gap_eV": 4.33, "gap_type": "indirect, but nearly direct", "least_direct_gap_eV": 4.35, "sizes_of_the_largest_moments_within_atomic_spheres_μB": {"Cu": 0.79}}, "ground_state": {"method": "r²SCAN+rVV10", "program": "dft", "energy_above_hull_meV_per_atom": 120, "band_gap_eV": 1.94, "magnetic_order": "antiferromagnetic"}, "run_times": {"this_property": ["HSE06 single point with band energies (22 atoms, 3×3×3 k-mesh, bands at 6 k-points, spin-polarised): 48 s on 16 vCPUs (AMD EPYC)."]}}